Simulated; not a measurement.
{"title": "The residual resistivity of CoSi2 (fluorite) with Ag on sites of Co, 5.8 for each 100 of all its sites, which is 17% of its Co sites", "composition, at.%": {"Co": 27.5, "Si": 66.7, "Ag": 5.8}, "the perfect crystal": "CoSi2 (fluorite), Fm-3m (225)", "series": ["The residual resistivity of CoSi2 (fluorite) with Ag on sites of Co", "The residual resistivity of CoSi2 (fluorite) with defects, about 6 for each 100 of all the crystal's sites", "The residual resistivity of silicides with Ag on sites of the other element, about 6 for each 100 of all the crystal's sites"], "method": "The Kubo–Greenwood formula, summed by our own script on the levels and velocities of plane-wave PAW DFT in VASP 6.6.1, in r²SCAN, PBEsol and LDA, all on structures that PBEsol relaxed at 400 eV on 2×2×2 k-points. Each method has one self-consistent run on each cell, on 8 other inequivalent k-points, at 400 eV, with a Gaussian smearing of 0.1 eV and the PBE PAW datasets Si, Co and Ag. These cells have no spin, since PBEsol, begun with parallel moments, had kept none over 0.15 μB by the end of its relaxation, though its iterations can lose weak ones. A periodic cell conducts perfectly by itself, so each one's conductivity, as a mean over directions, was summed with an added scattering rate η of 0.1 to 0.5 eV (a Lorentzian's half width), and fitted to 1/(ρ + aη) + cη. The result is the cells' mean ρ, and the extrapolation is our own. The atoms are at rest, so it leaves out phonons, as well as grain boundaries, surfaces, spin–orbit coupling and localisation beyond the cell.", "structures found by": "Three supercells of different shapes each had 69 Co and 138 Si sites. In each, 12 random Co atoms were replaced by Ag. Each cell was shaken and relaxed on the learned potential PET-MAD, and PBEsol then relaxed its atoms and its cell. The disorder is frozen in, and wasn't annealed. We didn't calculate whether the crystal would hold so much, or would hold it in this form, so a real film may instead have other defects, clusters or a second phase.", "our tests": "We compared about 680 of our results with about 3 defects for each 100 sites, in PBEsol, with the dilute limit by another method and program, which they needn't match exactly. In hosts with ample carriers, about 530 defects with no spin gave a median of 0.99 times that limit, with four fifths between 0.78 and 1.22 times, and all between 0.3 and 2.5. Another 70 weak scatterers, whose limit is under 5 µΩ·cm, gave 0.8 to 2.3 times, and 34 that were run with spin 0.2 to 1.9. In semimetals and other hosts with few carriers, 46 gave 0.1 to 3.3 times. That leaves out the cases that we call unresolved and ten whose guests lay in another place, and no larger amount was compared. The functionals share these errors, so their spread is no bound on them.", "lab check": "This method narrowly passed its lab check on crystals. r²SCAN (or PBEsol, for three with moments) was off by a factor of 1.32 on average, where our limit for passing is 1.35, against the measured residual resistivities of 21 crystals with 2 to 26% of vacancies or solutes. It gave 0.6 to 1.3 times the measured value, but 3.5 times for one nitride whose perfect crystal is unstable. It put in the right order all ten pairs that differ only in amount, and whose measured values differ by over 20%. None had interstitials or exchanged atoms, and none was of NiAl, TiN, Ru, Mo, Rh or Ir.", "results": {"r²SCAN": {"the residual resistivity, in µΩ·cm": 13.8, "the same from each cell alone, µΩ·cm": [11.8, 15.4, 14.2], "the same from η of 0.2 to 0.6 eV, µΩ·cm": 16.4, "the same for the perfect crystal, which should give zero, µΩ·cm": 0.3, "states at the Fermi level, per eV and atom": 0.24, "the perfect crystal's states there": 0.31}, "PBEsol": {"the residual resistivity, in µΩ·cm": 14.1, "the same from each cell alone, µΩ·cm": [12.5, 14.9, 14.9], "the same from η of 0.2 to 0.6 eV, µΩ·cm": 16.8, "the same for the perfect crystal, which should give zero, µΩ·cm": 0.4, "states at the Fermi level, per eV and atom": 0.27, "the perfect crystal's states there": 0.34}, "LDA": {"the residual resistivity, in µΩ·cm": 14.6, "the same from each cell alone, µΩ·cm": [13.2, 15.2, 15.2], "the same from η of 0.2 to 0.6 eV, µΩ·cm": 17.2, "the same for the perfect crystal, which should give zero, µΩ·cm": 0.4, "states at the Fermi level, per eV and atom": 0.28, "the perfect crystal's states there": 0.34}}, "the methods' range, as % of their mean": 6, "the resistivity over the number of defects for each 100 of all the sites, µΩ·cm": {"r²SCAN": 2.4, "PBEsol": 2.4, "LDA": 2.5}, "each element's rough share of the states at the Fermi level within the atoms' spheres, in r²SCAN, %": {"Co": 67, "Si": 26, "Ag": 7}, "the relaxed cells, in PBEsol": {"density, g/cm³": 5.18, "the perfect crystal's density, g/cm³": 5.09, "swelling over the perfect crystal with as many sites, % by volume (unsure by 0.5 points or more)": 5.5, "the largest principal strain of any cell against the perfect crystal, at equal volumes, % (unsure by up to 2 points)": 1.0, "rms move of the atoms from their sites, Å": 0.14, "shortest and typical distance from an atom of the first element to the nearest of the second, Å": {"Ag–Ag": [3.72, 3.78], "Ag–Co": [3.69, 3.78], "Ag–Si": [2.43, 2.47], "Co–Co": [3.63, 3.76], "Co–Si": [2.19, 2.26], "Si–Si": [2.45, 2.57]}}, "the first cell": {"vectors, Å": [[5.447, -8.152, 8.073], [-10.84, -8.11, -2.685], [8.154, -8.141, -10.742]], "atoms, Å": [["Si", 1.32, -14.74, -9.53], ["Si", 4.09, -12.14, -6.7], ["Si", 3.97, -12.19, -9.29], ["Si", 6.97, -9.67, -6.65], ["Si", 7.1, -9.52, -9.41], ["Si", -1.16, -15.07, -9.39], ["Si", 1.42, -17.93, -6.74], ["Si", 4.11, -14.89, -4.01], ["Si", 4.2, -14.76, -6.6], ["Si", 6.81, -12.24, -4.04], ["Si", 6.83, -12.22, -6.69], ["Si", -1.26, -17.88, -6.79], ["Si", -1.19, -17.75, -9.45], ["Si", 1.41, -14.62, -6.75], ["Si", 4.11, -17.59, -4.01], ["Si", 6.75, -14.9, -1.35], ["Si", 6.77, -14.91, -4.04], ["Si", 9.56, -12.25, -1.34], ["Si", 9.54, -12.31, -4.05], ["Si", 1.54, -17.73, -3.9], ["Si", 6.74, -17.58, -1.33], ["Si", 3.83, -6.78, -6.74], ["Si", 9.38, -14.83, -1.45], ["Si", 1.46, -20.08, -1.3], ["Si", 1.3, -20.29, -4.12], ["Si", 4.12, -17.54, -1.34], ["Si", -1.24, -11.98, -9.35], ["Si", 1.31, -9.43, -6.74], ["Si", -1.24, -14.89, -6.91], ["Si", 1.42, -12.16, -4.04], ["Si", 1.39, -12.11, -6.72], ["Si", 3.95, -9.58, -4.11], ["Si", 3.95, -9.57, -6.63], ["Si", -3.82, -15.16, -6.82], ["Si", -3.81, -15.14, -9.3], ["Si", -1.23, -12.01, -6.81], ["Si", 1.55, -14.78, -3.92], ["Si", 3.99, -12.3, -1.43], ["Si", 4.12, -12.18, -4.03], ["Si", 7.03, -9.54, -1.32], ["Si", 6.96, -9.66, -4.09], ["Si", -1.28, -14.95, -3.79], ["Si", 1.41, -17.54, -1.31], ["Si", 4.08, -14.9, 1.36], ["Si", 4.1, -14.9, -1.33], ["Si", 6.89, -12.3, 1.47], ["Si", 6.9, -12.32, -1.45], ["Si", -1.27, -17.63, -1.26], ["Si", -1.33, -17.73, -3.9], ["Si", 1.41, -14.94, -1.28], ["Si", 6.73, -14.9, 1.35], ["Si", -6.88, -12.07, -6.59], ["Si", 9.44, -12.13, 1.28], ["Si", 1.39, -17.54, 1.38], ["Si", -4.03, -11.89, -6.7], ["Si", -1.25, -9.32, -4.15], ["Si", -1.33, -9.38, -6.71], ["Si", 1.31, -6.7, -4.06], ["Si", -1.07, -12.2, -4.02], ["Si", 1.38, -9.35, -1.47], ["Si", 1.35, -9.45, -4.05], ["Si", 3.9, -6.68, -1.22], ["Si", 3.82, -6.77, -4.0], ["Si", -4.32, -12.2, -4.0], ["Si", -1.3, -14.98, -1.24], ["Si", 1.43, -12.31, 1.45], ["Si", 1.47, -12.3, -1.4], ["Si", 3.95, -9.4, 1.46], ["Si", 3.85, -9.49, -1.29], ["Si", -4.08, -14.96, -1.25], ["Si", -4.03, -14.93, -3.75], ["Si", -1.36, -12.47, -1.31], ["Si", 1.38, -14.91, 1.37], ["Si", 4.07, -12.17, 4.04], ["Si", 3.98, -12.28, 1.46], ["Si", 6.81, -9.52, 4.07], ["Si", 6.92, -9.44, 1.51], ["Si", -1.32, -14.96, 1.39], ["Si", 1.33, -4.04, -4.0], ["Si", -6.81, -9.45, -4.01], ["Si", -1.32, -17.59, 1.37], ["Si", -4.07, -6.72, -4.04], ["Si", -4.17, -9.32, -4.12], ["Si", -1.28, -6.64, -1.46], ["Si", -1.38, -6.69, -4.07], ["Si", 1.34, -4.04, -1.32], ["Si", -4.16, -12.38, -1.23], ["Si", -1.36, -9.5, 1.61], ["Si", -1.23, -9.32, -1.5], ["Si", 1.33, -6.76, 1.37], ["Si", 1.33, -6.72, -1.33], ["Si", -6.83, -12.24, -1.33], ["Si", -6.83, -12.17, -3.99], ["Si", -4.3, -9.5, -1.36], ["Si", -1.45, -12.37, 1.48], ["Si", 1.36, -9.48, 4.06], ["Si", 1.4, -9.38, 1.5], ["Si", 4.07, -6.83, 4.03], ["Si", 4.05, -6.82, 1.4], ["Si", -4.07, -12.31, 1.38], ["Si", -1.33, -14.92, 4.04], ["Si", -4.17, -4.07, -1.46], ["Si", 1.35, -12.18, 4.04], ["Si", 4.23, -9.39, 6.61], ["Si", 4.07, -9.52, 4.06], ["Si", -3.99, -14.92, 4.01], ["Si", -4.05, -14.98, 1.38], ["Si", -1.32, -12.22, 4.07], ["Si", -9.43, -9.5, -4.05], ["Si", -6.75, -6.74, -1.37], ["Si", -6.78, -9.53, -1.38], ["Si", 4.08, -14.66, -9.4], ["Si", -4.17, -6.64, -1.45], ["Si", -1.24, -4.12, 1.43], ["Si", -1.26, -4.11, -1.43], ["Si", -9.39, -9.5, -1.36], ["Si", -4.08, -9.77, 1.37], ["Si", 6.79, -14.9, -6.67], ["Si", -1.26, -6.67, 1.48], ["Si", 9.52, -12.3, -6.72], ["Si", 1.41, -4.12, 1.34], ["Si", 1.32, -17.83, -9.51], ["Si", -4.05, -12.29, 4.05], ["Si", 6.77, -17.59, -4.04], ["Si", -1.36, -9.49, 4.1], ["Si", 9.5, -14.92, -4.06], ["Si", 1.37, -6.8, 4.06], ["Si", 1.43, -20.46, -6.73], ["Si", -6.74, -12.33, 1.32], ["Si", 4.19, -17.77, -6.59], ["Si", 6.81, -20.29, -4.02], ["Si", 3.8, -9.44, -9.43], ["Si", 9.38, -17.51, -4.12], ["Si", 12.29, -14.95, -1.58], ["Si", 12.26, -14.96, -4.07], ["Si", 4.25, -20.24, -4.11], ["Si", -1.16, -15.03, -12.19], ["Si", 1.36, -12.1, -9.45], ["Co", 0.13, -16.31, -10.75], ["Co", 2.72, -13.46, -10.77], ["Co", 0.09, -19.14, -8.09], ["Co", 5.44, -13.48, -8.04], ["Co", 8.24, -10.9, -8.06], ["Co", 2.77, -19.05, -5.34], ["Co", 5.4, -16.25, -5.39], ["Co", 8.14, -13.58, -5.36], ["Co", 5.47, -18.91, -2.7], ["Co", 8.09, -16.23, -2.71], ["Co", 10.87, -13.62, -2.7], ["Co", -2.47, -16.45, -8.06], ["Co", 0.0, -13.46, -8.13], ["Co", 2.67, -10.8, -8.05], ["Co", 2.76, -13.48, -5.37], ["Co", 5.46, -10.81, -5.37], ["Co", 0.06, -18.98, -2.66], ["Co", 2.76, -16.24, -2.68], ["Co", 5.43, -13.54, -2.7], ["Co", 8.23, -10.91, -2.67], ["Co", 5.44, -16.22, 0.01], ["Co", 8.14, -13.55, 0.0], ["Co", -2.65, -10.7, -8.04], ["Co", 0.03, -10.79, -5.37], ["Co", 2.66, -8.12, -5.38], ["Co", -2.65, -16.29, -2.6], ["Co", 0.08, -13.59, -2.65], ["Co", 2.69, -10.83, -2.68], ["Co", 0.05, -16.27, 0.05], ["Co", 2.74, -13.56, 0.02], ["Co", 5.43, -13.52, 2.7], ["Co", 8.19, -10.88, 2.73], ["Co", -5.45, -10.79, -5.35], ["Co", -2.71, -8.08, -5.36], ["Co", -5.47, -13.6, -2.64], ["Co", 0.04, -8.02, -2.76], ["Co", 2.68, -5.39, -2.66], ["Co", -2.71, -13.64, 0.04], ["Co", 2.64, -8.12, 0.03], ["Co", -2.67, -16.28, 2.7], ["Co", 0.02, -13.57, 2.71], ["Co", 2.69, -10.84, 2.72], ["Co", 5.42, -8.19, 2.72], ["Co", 5.45, -10.85, 5.38], ["Co", -8.13, -10.85, -2.68], ["Co", -5.44, -8.1, -2.69], ["Co", -2.73, -5.37, -2.7], ["Co", -5.42, -10.95, -0.02], ["Co", -0.02, -5.42, 0.01], ["Co", -5.39, -13.62, 2.69], ["Co", -2.71, -10.92, 2.74], ["Co", -0.02, -8.1, 2.76], ["Co", 2.71, -5.49, 2.69], ["Co", -2.66, -13.56, 5.39], ["Co", -0.01, -10.82, 5.37], ["Co", 2.72, -8.16, 5.4], ["Co", -10.75, -8.12, -2.72], ["Ag", 5.44, -10.78, -10.75], ["Ag", 2.73, -16.27, -8.06], ["Ag", -2.64, -13.55, -10.73], ["Ag", 5.45, -8.17, -8.08], ["Ag", 0.11, -16.28, -5.38], ["Ag", -5.34, -13.59, -8.04], ["Ag", -2.68, -13.54, -5.37], ["Ag", 5.43, -8.16, -2.66], ["Ag", 5.44, -10.85, 0.03], ["Ag", -2.71, -10.87, -2.7], ["Ag", -0.02, -10.84, 0.02], ["Ag", -2.73, -8.12, 0.03]]}, "run_times": ["relaxations with the learned potential PET-MAD, and not DFT, 4 runs (207 atoms): 27 to 48 s each on 4 vCPUs (AMD EPYC, Intel Xeon).", "PBEsol test for moments, in VASP, 4 runs (207 atoms): 1,623 to 2,095 s each on 32 vCPUs (AMD EPYC).", "PBEsol relaxation, in VASP, 4 runs (207 atoms): 724 to 3,429 s each on 32 vCPUs (AMD EPYC).", "r²SCAN single point with optical matrix elements, in VASP, 6 runs (207 atoms): 1,661 to 5,610 s each on 32 vCPUs (AMD EPYC, Intel Xeon).", "PBEsol single point with optical matrix elements, in VASP, 6 runs (207 atoms): 1,045 to 1,729 s each on 32 vCPUs (AMD EPYC, Intel Xeon).", "LDA single point with optical matrix elements, in VASP, 6 runs (207 atoms): 1,240 to 2,374 s each on 32 vCPUs (AMD EPYC, Intel Xeon)."]}